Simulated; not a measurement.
{"formula": "AgGe5Te6", "space_group": "C2/m", "property": "Bader charges", "method": {"name": "r²SCAN+rVV10, with Bader's analysis of the density", "program": "our DFT code", "known_error": "In our tests on over 100 crystals, our DFT code's and VASP's mean charges of an element differed by 0.01 e in the median, and by about 0.3 e at most, in perchlorates, where our DFT code's match a calculation with all the electrons."}, "notes": ["A Bader charge is not an oxidation state: in a salt it's usually smaller, and in an alloy it also counts how the atoms share the space.", "Our own script averages the atoms' charges, and gives any maximum of the density on a bond between two like atoms of a non-metal or metalloid to those atoms.", "Electrons between the atoms, as in an electride, count as an atom's unless the density has a maximum there.", "The values leave out spin–orbit coupling."], "values": {"mean_charges_e": {"Ag": 0.19, "Ge": 0.41, "Te": -0.37}, "mean_basin_volumes_Å3": {"Ag": 20.2, "Ge": 19.7, "Te": 31.5}}, "structure": {"cell": {"a": 7.208, "b": 12.54, "c": 7.209, "beta": 109.17}, "sites": [["Ag", "2a", 0, 0, 0], ["Ge", "2d", 0, 0.5, 0.5], ["Ge", "4g", 0, 0.339, 0], ["Ge", "4h", 0, 0.1742, 0.5], ["Te", "4i", 0.2506, 0, 0.7536], ["Te", "8j", 0.2485, 0.3327, 0.7482]], "relaxed_in": "r²SCAN+rVV10", "starting_structure": "a calculated one from the Alexandria database"}, "ground_state": {"method": "r²SCAN+rVV10", "program": "our DFT code", "energy_above_hull_meV_per_atom": 35, "magnetic_order": "none"}, "run_times": {"this_property": ["Our DFT code, r²SCAN+rVV10 single point with Bader charges (12 atoms, 288 k-points): 28 s on 16 vCPUs (Intel Xeon)."]}}